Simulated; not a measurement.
{"formula": "Zn2VO(PO4)2", "space_group": "I4cm", "property": "surface energy and band edges", "of": {"face": "(3 1 0)", "termination": "O, with O at 0.10 Å, O at 0.21 Å and ZnOP at 0.41 Å beneath it as cut"}, "method": {"name": "r²SCAN+U (U = 1 eV on V) on a slab, with HSE06 for the band edges that are marked so", "program": "dft", "known_error": "Magnets with a gap are untested, and on ten faces of other crystals ionisation energies were on average 0.8 eV too low in r²SCAN and 0.4 eV off in HSE06, and up to 1.7 and 1.1 too low. No slab in those tests had a U."}, "notes": ["The slab was started in the crystal's magnetic order, and no other was tried at the face.", "The band edges are the crystal's own, and leave out the face's states in the gap.", "The moments are sizes, for each element's outermost atoms, however deep those lie. Each is within a sphere whose radius is about 0.4 of its atom's shortest bond, so a change in that bond at the face changes the value by that alone.", "The cut breaks 4.7 Zn–O (2.01 to 2.13 Å), 3.1 V–O (2.01 Å) and 1.6 P–O (1.56 Å) bonds per nm², for the two new faces together.", "The slab is bare and stoichiometric. A learned potential (PET-OMat) chose its cut and starting positions, from which r²SCAN+U relaxed it, with its middle held. A reconstruction may have been missed.", "The remaining notes are on the crystal's structure and ground state.", "r²SCAN+U can choose the wrong magnetic order, or give one to a crystal that really has none.", "A U can give moments to a compound with one d electron that really has none, as it does the metal SrVO₃, and VO₂, whose ions really pair."], "caution": "Some of these results are doubtful; see the notes after them.", "values": {"surface_energy_J_per_m2": 0.76, "ionisation_energy_eV": 7.57, "electron_affinity_eV": 4.52, "ionisation_energy_hse06_eV": 8.62, "electron_affinity_hse06_eV": 3.89, "gap_at_face_eV": 1.5, "filled_surface_states_above_valence_top_eV": 1.09, "empty_surface_states_below_conduction_bottom_eV": 0.46, "tensile_surface_stress_averaged_over_directions_N_per_m": 0.6, "outer_atoms_move_out_from_slab_middle_A": {"O": 0.04}, "moment_within_spheres_of_topmost_atoms_μB": {"V": 0.68}, "their_moment_within_spheres_in_the_crystal_μB": {"V": 0.72}}, "structure": {"cell": {"a": 8.91, "c": 9.07}, "sites": [["Zn", "8c", 0.1182, 0.6182, 0], ["V", "4a", 0, 0, 0.164], ["P", "8c", 0.1937, 0.6937, 0.6448], ["O", "4a", 0, 0, 0.3382], ["O", "8c", 0.105, 0.605, 0.5275], ["O", "8c", 0.1493, 0.6493, 0.797], ["O", "16d", 0.1354, 0.173, 0.6121]], "relaxed_in": "r²SCAN+U (U = 1 eV on V)", "starting_structure": "a measured one from the Crystallography Open Database", "slab": {"atoms": 168, "thickness_A": 16.9, "surface_cell": {"a": 9.07, "b": 14.8, "gamma": 107.8}}}, "ground_state": {"method": "r²SCAN+U", "program": "dft", "energy_above_hull_meV_per_atom": 5, "magnetic_order": "antiferromagnetic"}, "notes_on_the_results": {"notes": ["Those differ slightly, which adds to the error of any difference between the runs, and can by itself fail a check.", "Relaxing forms new P–O bonds of 1.65 Å in place of severed ones.", "It moves O atoms by up to 3.9 Å, so the values are of a face that has rearranged, and may no longer end as it was cut.", "The surface energy isn't converged with thickness, or else the two slabs' spins or orbitals are in different states: a thinner slab gives 0.93 J/m².", "The face's states suggest that broken P–O bonds are left dangling, and a face that rebonds can have a far lower energy and other band edges.", "In HSE06 the crystal and the slab may have their open shells in different states, so its band edges are less sure.", "The surface stress isn't converged with thickness: a thinner slab gives 0.3 N/m.", "In the slab's middle, the orbitals that have a U started from the crystal's own filling. Near its faces they went on from a thinner slab's, which had started from that too. The free atoms were slightly shaken. Some or all of the outer V ions ended in another filling than the crystal's. The outer ions' other fillings weren't searched, and one may lie lower."]}, "run_times": {"this_property": ["The learned potential PET-OMat, first guess at the structure, which DFT may not use (28 atoms): 12 s on 4 vCPUs (AMD EPYC).", "The learned potential PET-OMat, screening and relaxations of candidate slabs, 7 runs: from 16 s (at most 96 atoms) to 12 min (at most 200 atoms, 6 faces) on 16 vCPUs, summing to 33 min.", "r²SCAN+U relaxation in a fixed cell, 10 runs (spin-polarised): from 56 s (28 atoms, 54 k-points, 6 steps) to 21 min (140 atoms, 9 k-points, cell with vacuum, 11 steps) on 16 vCPUs (AMD EPYC), summing to 58 min.", "r²SCAN+U relaxation in a fixed cell (140 atoms, 25 k-points, spin-polarised, cell with vacuum, 6 steps): 19 min on 32 vCPUs (AMD EPYC).", "r²SCAN+U single point, 20 runs (spin-polarised): from 12 s (28 atoms, 54 k-points) to 18 min (84 atoms, 49 k-points, cell with vacuum) on 16 vCPUs (AMD EPYC), summing to 69 min.", "r²SCAN+U single point, 2 runs (28 atoms, 36 k-points, spin-polarised): 71 s each on 4 vCPUs (AMD EPYC).", "r²SCAN+U single point, 2 runs (140 atoms, 49 k-points, spin-polarised, cell with vacuum): 24 to 38 min each on 32 vCPUs (AMD EPYC).", "r²SCAN+U single point with band energies, 2 runs (spin-polarised, cell with vacuum): 9.5 min (140 atoms, 9 k-points, bands at 17 k-points) and 10 min (168 atoms, 6 k-points, bands at 14 k-points) on 16 vCPUs (AMD EPYC).", "r²SCAN+U single point with band energies, 2 runs (28 atoms, bands at 1 k-point, spin-polarised): 19 s (16 k-points) and 26 s (3×3×3 k-mesh) on 4 vCPUs (AMD EPYC).", "r²SCAN+U single point with band energies (140 atoms, 49 k-points, bands at 20 k-points, spin-polarised, cell with vacuum): 25 min on 32 vCPUs (AMD EPYC).", "HSE06 single point with band energies (28 atoms, 16 k-points, bands at 4 k-points, spin-polarised): 90 s on 16 vCPUs (AMD EPYC).", "HSE06 single point, 3 runs (spin-polarised, cell with vacuum): from 54 min (112 atoms, 2 k-points) to 2.3 h (84 atoms, 9 k-points) on 32 vCPUs (AMD EPYC), summing to 4.4 h.", "r²SCAN+U single point (140 atoms, 9 k-points, spin-polarised, cell with vacuum): 24 min on 32 vCPUs (AMD EPYC).", "Together these used 258 vCPU-hours.", "These runs were for 5 cuts of its faces together."]}}